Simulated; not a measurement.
{"formula": "Sr2Zn(OH)6", "space_group": "P2_1/c", "property": "large polarons", "method": {"name": "r²SCAN, by Fröhlich's model and Feynman's solution of it, from the band masses, the Born charges and the vibrations at Γ", "program": "dft", "known_error": "In our tests on six simple semiconductors and halides, the electrons' coupling lay within 20% of the value that follows from measurements in five (listed by Devreese, arXiv:cond-mat/0004497) and was half of it in CuCl (whose measured phonon we took from memory), and holes, edges of d or f bands and compounds of Pb, Bi or Po weren't tested."}, "notes": ["Masses are in electron masses, at the polar phonons' energy from each band edge, and α is the Fröhlich coupling. The model leaves out short-range forces, which can trap a carrier whatever its α.", "The remaining notes are on the crystal's structure and ground state.", "The gap in r²SCAN is typically 20 to 30% too narrow, by our tests."], "caution": "Some of these results are doubtful; see the notes after them.", "values": {"electron_frohlich_coupling": 3.6, "electron_polaron_binding_meV": 157, "electron_polaron_mass_m_e": 0.92, "hole_frohlich_coupling": 12.3, "hole_polaron_binding_meV": null, "hole_polaron_mass_m_e": null, "mean_longitudinal_polar_phonon_meV": 41}, "structure": {"cell": {"a": 5.716, "b": 6.184, "c": 9.849, "beta": 124.78}, "sites": [["Sr", "4e", 0.2812, 0.0753, 0.746], ["Zn", "2a", 0, 0, 0], ["O", "4e", 0.1415, 0.0314, 0.2473], ["O", "4e", 0.2172, 0.7191, 0.0484], ["O", "4e", 0.3878, 0.2107, 0.0556], ["H", "4e", 0.2906, 0.5755, 0.8093], ["H", "4e", 0.3029, 0.7177, 0.9874], ["H", "4e", 0.2868, 0.1818, 0.469]], "relaxed_in": "r²SCAN", "starting_structure": "a measured one from the Crystallography Open Database"}, "ground_state": {"method": "r²SCAN", "program": "dft", "energy_above_hull_meV_per_atom": 0, "magnetic_order": "none"}, "notes_on_the_results": {"notes": ["ε∞ is 2.96 and ε₀ is 25.1, and 1/ε∞ − 1/ε₀, as a mean over directions, is 0.291. The longitudinal polar modes that screen most lie between 11 and 100 meV. One mean stands for them only roughly.", "Electrons, at Γ: the conductivity mass is 0.41, and α uses ⟨√m⟩² = 0.41. Summed over the polar modes, α is 3.60, and with a mean phonon of 41 meV the length √(ħ/2mω) is 15.0 Å. The polaron is bound by 157 meV, and its mass is 0.92.", "Holes, at Γ: the conductivity mass is 4.4, and α uses ⟨√m⟩² = 4.7. Summed over the polar modes, α is 12.32, and with a mean phonon of 41 meV the length √(ħ/2mω) is 4.4 Å. The polaron is bound by 782 meV, and its mass is 1900. By direction and band, the masses run from about 3.0 to 11 or more, so one mass stands for them only roughly. The polaron's binding and mass count as no value, since so strongly coupled a carrier may well trap itself and hop, which a large polaron's model doesn't describe."]}, "run_times": {"this_property": ["r²SCAN DFPT Γ-point phonons, permittivity and Born charges with their ground state (30 atoms, 36 k-points, further k-points of its own for the field's response): 64 s on 16 vCPUs (Intel Xeon).", "r²SCAN single point with band energies (30 atoms, 36 k-points, bands at 105 k-points): 13 s on 16 vCPUs (AMD EPYC).", "Together these used 21 vCPU-minutes."]}}